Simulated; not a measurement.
{"formula": "C12H12Cl2GaN", "space_group": "P2_1", "property": "spin–orbit splittings at the band edges", "method": {"name": "r²SCAN with spin–orbit coupling", "program": "dft", "known_error": "In our tests on 11 semiconductors with no atom heavier than tellurium, r²SCAN's split-off energies were typically 5% under the measured ones (in Carrier and Wei, arXiv:cond-mat/0403409), while its gaps are usually too narrow, and its spin splittings have had only one test against measurement (Sakano et al., arXiv:1205.3005)."}, "notes": ["The bands, and so the gap, were made self-consistent with spin–orbit coupling, with no atom moved.", "Coordinates of k are in the reciprocal axes of the conventional cell.", "The remaining notes are on the crystal's structure and ground state.", "In a crystal of molecules, the gap in r²SCAN+rVV10 was typically 35 to 45% narrower than by G₀W₀ in our tests."], "values": {"r²SCAN_gap_without_the_coupling_eV": 3.26, "r²SCAN_gap_with_the_coupling_eV": 3.26, "valence_top_at": "near k = (0.1, 0.02, −0.19)", "conduction_bottom_at": "zone-boundary point k = (0, 0, 0.5)", "valence_spin_splitting_meV": 0, "conduction_spin_splitting_meV": 0, "conduction_spin_splitting_coefficient_α_eV_Å": "under 0.05"}, "structure": {"cell": {"a": 6.279, "b": 10.687, "c": 9.519, "beta": 105.9}, "sites": [["N", "2a", 0.1139, -0.0012, 0.2641], ["H", "2a", 0.0882, 0.4963, 0.5919], ["H", "2a", 0.133, 0.8006, 0.2484], ["H", "2a", 0.1494, 0.4171, 0.2305], ["H", "2a", 0.1555, 0.3863, 0.9755], ["H", "2a", 0.1196, 0.0609, 0.7083], ["H", "2a", 0.1959, 0.5831, 0.7549], ["H", "2a", 0.2013, 0.416, 0.7587], ["H", "2a", 0.2414, 0.8633, 0.4271], ["H", "2a", 0.3933, 0.8802, 0.2962], ["H", "2a", 0.3302, 0.8395, 1.0102], ["H", "2a", 0.3671, 0.8279, 0.7601], ["H", "2a", 0.4327, 0.2098, 0.7917], ["Ga", "2a", 0.3132, 0.1449, 0.3715], ["C", "2a", 0.0361, 0.4702, 0.1453], ["C", "2a", 0.0409, 0.4533, -0.0005], ["C", "2a", 0.1079, 0.4985, 0.709], ["C", "2a", 0.1013, 0.0201, 0.1098], ["C", "2a", 0.1135, 0.05, 0.8205], ["C", "2a", 0.2278, 0.8774, 0.3118], ["C", "2a", 0.2501, 0.1087, 0.0786], ["C", "2a", 0.2605, 0.1206, 0.9311], ["C", "2a", 0.384, 0.1846, 0.191], ["C", "2a", 0.4185, 0.204, 0.9026], ["C", "2a", 0.4501, 0.7755, 0.9872], ["C", "2a", 0.4703, 0.7678, 0.8432], ["Cl", "2a", 0.0947, 0.2612, 0.4594], ["Cl", "2a", 0.4439, 0.5666, 0.4404]], "relaxed_in": "r²SCAN+rVV10", "starting_structure": "a measured one from the Crystallography Open Database"}, "ground_state": {"method": "r²SCAN+rVV10", "program": "dft", "energy_above_hull_meV_per_atom": 158, "magnetic_order": "none"}, "notes_on_the_results": {"notes": ["Without the coupling, neither edge is a threefold level that lies clear of the other bands, so no split-off energy is given.", "Spins at the valence edge: the band's two branches lie within 1 meV of each other. The edge lies 0.144 Å⁻¹ from Γ, where time reversal makes them meet, and 5.1 meV higher than the band there. That is more than the splitting, so the edge has been moved by something else, and no linear coefficient describes it.", "Spins at the conduction edge: the band's two branches lie within 1 meV of each other. Near the zone-boundary point k = (0, 0, 0.5) they have no splitting that is linear in k, or one with a coefficient under 0.05 eV Å.", "The remaining notes are on the crystal's structure and ground state.", "Its volume ends 6% smaller than in the measured structure from which it began. The calculation leaves out thermal and zero-point expansion."]}, "run_times": {"this_property": ["r²SCAN single point, 2 runs (56 atoms): 8 s (20 k-points) and 24 s (60 k-points) on 16 vCPUs.", "r²SCAN single point with band energies, 2 runs (56 atoms, 20 k-points): 22 s (bands at 45 k-points) and 2.3 min (bands at 75 k-points) on 16 vCPUs.", "r²SCAN+SOC single point with band energies (56 atoms, 20 k-points, with a search for the band edges over many further k-points): 98 s on 16 vCPUs (AMD EPYC).", "Together these used 77 vCPU-minutes."]}}